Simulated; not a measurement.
{"formula": "NiIrSbO6", "space_group": "P4_2nm", "property": "effective masses", "method": {"name": "r²SCAN+U without spin–orbit coupling or phonons, as the bare bands' conductivity masses, averaged over each edge's carriers at 300 K", "program": "The DFT code and BoltzTraP2 26.3.1"}, "notes": ["A carrier's mass is the harmonic mean over directions.", "The distance to the next band is the least at one k-point, among the states within 0.1 eV of the edge.", "Spin–orbit coupling on its heavy atoms can change the masses markedly.", "The moments are held in their order, which a real crystal may have lost at 300 K. Another order, even of nearly the same energy, can halve or double a heavy mass.", "These masses can depend strongly on the U, and with the same U two codes differed by a quarter in one of our tests. Real carriers in such a crystal may hop as small polarons, which are left out.", "The remaining notes are on the crystal's structure and ground state.", "The magnetic orders were compared without spin–orbit coupling, which is strong on Ir, and can change which is lowest.", "r²SCAN+U can choose the wrong magnetic order, or give one to a crystal that really has none."], "caution": "Some of these results are doubtful; see the notes after them.", "values": {"electron_mass_mₑ": 2.2, "electron_masses_by_direction_mₑ": {"in the ab plane": 1.6, "along c": 18}, "electron_density_of_states_mass_mₑ": 5.2, "effective_density_of_conduction_states_at_300_K_per_cm3": 3e+20, "distance_to_the_next_conduction_band_of_its_spin_eV": 0.13, "hole_mass_mₑ": 6.7, "hole_masses_by_direction_mₑ": {"in the ab plane": 6.9, "along c": 6.4}, "hole_density_of_states_mass_mₑ": 7.2, "effective_density_of_valence_states_at_300_K_per_cm3": 4.9e+20, "distance_to_the_next_valence_band_of_its_spin_eV": 0.0}, "structure": {"cell": {"a": 4.574, "c": 9.334}, "sites": [["Ni", "2a", 0, 0, 0], ["Ir", "2a", 0, 0, 0.3356], ["Sb", "2a", 0, 0, 0.6685], ["O", "4c", 0.1909, 0.1909, 0.4981], ["O", "4c", 0.1934, 0.1934, 0.1701], ["O", "4c", 0.2015, 0.2015, 0.8314]], "relaxed_in": "r²SCAN+U (U = 2.4 eV on Ni)", "starting_structure": "a calculated one from the Alexandria database"}, "ground_state": {"method": "r²SCAN+U", "program": "dft", "energy_above_hull_meV_per_atom": 34, "magnetic_order": "antiferromagnetic"}, "notes_on_the_results": {"notes": ["The gap of these bands, 0.64 eV, is well under HSE06's, 1.70, but HSE06 can overstate the gaps of such compounds, so either may be the nearer.", "The magnetic cell is twice as large as the crystal's primitive cell. That folds the bands, so the next band can be the same one, brought from another wavevector.", "The remaining notes are on the crystal's structure and ground state.", "The crystal has moments on Ir, which has no U, and in our tests on such compounds the gap in r²SCAN+U was typically a third of HSE06's."], "on_the_method": {"known_error": "We have no test on magnets or on bands as narrow as its holes', whose masses depend strongly on the functional and the U, and whose real carriers often hop as small polarons."}}, "run_times": {"this_property": ["r²SCAN+U single point with band energies, 6 runs (36 atoms, 100 k-points, spin-polarised): from 35 s (bands at 1 k-point) to 5.8 min (bands at 320 k-points) on 16 vCPUs (AMD EPYC), summing to 20 min.", "BoltzTraP2, band interpolation and Boltzmann transport (36 atoms, 20 bands, 373 irreducible k-points): 7 s on 4 vCPUs (Intel Xeon).", "Together these used 5.3 vCPU-hours."]}}